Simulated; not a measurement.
{"formula": "La3AgO6", "space_group": "P2/m", "property": "point defect", "of": {"defect": "F on O's site", "site": ["O", "2l", 0.5, 0.2538, 0.5]}, "method": {"name": "r²SCAN supercell at one k-point, searched from several starting structures in PBEsol, corrected for its size, and set against HSE06's band edges", "program": "VASP 6.6.1, with our DFT code for the band edges and the permittivity, and pydefect 0.10.1 for the correction"}, "notes": ["The remaining notes are on the crystal's structure and ground state.", "In our tests on oxides and fluorides of Cu or Ag that is beyond divalent, the gap in r²SCAN was typically 45 to 65% narrower than HSE06's, which may itself be too wide."], "caution": "Some of these results are doubtful; see the notes after them.", "structure": {"cell": {"a": 3.979, "b": 5.754, "c": 6.978, "beta": 104.16}, "sites": [["Ag", "1a", 0, 0, 0], ["La", "1c", 0, 0, 0.5], ["La", "2n", 0.3854, 0.5, 0.2258], ["O", "2l", 0.5, 0.2538, 0.5], ["O", "4o", 0.1375, 0.2487, 0.8332]], "relaxed_in": "r²SCAN", "starting_structure": "a calculated one, made by putting other elements into a structure from the Materials Project or the Crystallography Open Database and relaxing it with the learned potential PET-OMat"}, "values": {"host_band_gap_eV": 2.47, "stable_charges": [1, 0], "further_charges_may_be_stable": true, "transition_levels": [{"charges": "+1/0", "above_valence_band_eV": null, "below_conduction_band_eV": null}], "formation_energy_with_fermi_level_at_valence_band_top_eV": {"+1": -1.25, "0": null}, "formation_energy_with_fermi_level_in_mid_gap_eV": -0.02, "growth_for_these_energies": {"chemical_potentials_from_elements_at_0_K_eV": {"F": -3.54, "O": -0.55}, "in_equilibrium_with": ["solid La₂AgO₄ (structure by analogy)", "solid La₂O₃ from the Materials Project", "solid LaOF from the Materials Project"]}, "unpaired_electrons": {"+1": 0, "0": 1}}, "ground_state": {"method": "r²SCAN", "program": "our DFT code", "energy_above_hull_meV_per_atom": 0, "magnetic_order": "none"}, "notes_on_the_results": {"notes": ["Charges from +1 to −1 were calculated, in a supercell of 60 atoms whose images lie 10.5 Å apart. There, at one mean-value k-point, away from Γ, VASP relaxed 14 defect structures with PBEsol, and then, with r²SCAN, the best at each charge that the defect held. A relaxation stops, often at its first step in the second functional, once it is predicted to gain under 4 meV more in the first or 8 meV in the second, and that gain is counted. One that runs out of steps may have up to 50 meV left. The size correction (after Kumagai and Oba) uses a static permittivity of 15 to 22 by axis. Of three sites it is on the one that is lowest at a charge of +1, by 0.69 and 0.69 eV in PBEsol. Its other charges were started only there, and on another site its levels may differ.", "Aligned by the mean electrostatic potential, HSE06's valence-band top lies 0.76 eV below r²SCAN's, and its conduction-band bottom 0.32 eV above r²SCAN's, whose gap is 1.39 eV with the supercell's settings. Unless it is said below, a deep level stays put while those edges move, so its depth changes by that edge's shift.", "It isn't known whether the defect can turn negative.", "At a charge of +1, it has 4 La at 2.48 to 2.58 Å and 6 O at 2.78 to 2.98 Å, where O had 4 La at 2.33 to 2.47 Å and 6 O at 2.83 to 3.02 Å. At a charge of 0 the defect has the localised electron. 36% of its orbital is on one Ag, with 50% in all on four O nearby. The Ag's 4 bonds to O, of 2.01 Å, lengthen by 0.11 Å.", "By these energies the crystal can't form from O₂ at 1000 K and 1 bar (−1.10 eV for O), so the growth that needs the least of that gas is taken, whether or not it is the best.", "The following capture's numbers are only for information, and aren't settled, since the energy of one of its two charges isn't. At a charge of 0 the defect can capture a hole from the valence-band top, which frees 1.84 eV. The atoms then move, by 1.6 amu^½ Å in mass-weighted distance, and give 0.72 eV to phonons, so the emission peaks at 1.12 eV. Of that relaxation, 0.23 eV is the correction for the cell's size, mostly for the ions' polarisation beyond it. The motion and its forces are only those within the cell. By the forces that set off that motion, the phonons' mean energy is 54 meV, and so the Huang–Rhys factor is 13. That makes the band 0.46 eV wide at half its height in the cold, and 0.53 eV at 300 K. The two states' parabolas cross 0.44 eV up, which is the classical barrier to capture without light. Any error in HSE06's gap passes into these energies.", "At a charge of −1 the extra electrons spread widely from each of the search's usual starting structures that settled in PBEsol, whose conduction band lies too low. So four distorted starting structures were relaxed again at a k-point where that band lies 0.06 eV higher. None gave a settled structure with those electrons localised in the gap. A DX centre isn't ruled out.", "These further numbers aren't settled. A state at a charge of −1 isn't counted, since this method can't put a further, loosely held electron on the same footing as the trapped first one. If it is counted, then by r²SCAN's own states, at +1 and −1, without the trapped one, (+1/−1) lies 0.11 eV below the conduction-band bottom. A carrier in a wide orbital is counted from its band edge there, and moves with it from r²SCAN to HSE06. The energy of so spread an electron depends on the cell. At its one k-point, the perfect crystal's lowest empty level lies 0.30 eV above the conduction-band bottom.", "At a charge of 0 the electron is loosely trapped. In our tests such ones came out up to 1.1 eV deeper than in HSE06, so that charge's energy and levels aren't settled.", "These numbers aren't settled, and are only for information. With the Fermi level at the valence-band top, the formation energy came out at 0.59 eV at a charge of 0. A localised carrier's energy is from an orbital of the distorted cell without it, and moves with its band edge from r²SCAN to HSE06. Counted from the valence-band top, the runs put the level (+1/0) at 1.84 eV.", "With the Fermi level less than 1.25 eV above the valence-band top its energy is below zero, so it would form until it had pushed the Fermi level back.", "Only the nearest neighbours are listed, so longer bonds may be left out. HSE06 often makes so wide a gap too narrow, by a few tenths of an eV or, in the widest, by over 2 eV, so levels may lie further from one edge or both than is given, and one just inside the true gap may be missed. The edges' error also passes into the formation energies of charged states, and of those with a shallow or localised carrier.", "The remaining notes are on the crystal's structure and ground state.", "The crystal's relaxation began in space group P-1 with 10 atoms in the primitive cell, and ended within 0.03 Å of the higher symmetry of space group P2/m."], "on_the_method": {"known_error": "Twenty donors' levels were 0.15 eV from measured ones on average, but the seven deeper than 0.1 eV were 0.4 off and the worst 1.4; formation energies were 0.5 eV off for Schottky and Frenkel pairs, nearly all in halides, and a like calculation of neutral oxygen vacancies was 0.8 eV off."}}, "run_times": {"this_property": ["Our DFT code, r²SCAN single point (10 atoms, 60 k-points): 18 s on 4 vCPUs (Intel Xeon).", "Our DFT code, r²SCAN single point (10 atoms, 256 k-points): 6 s on 16 vCPUs (AMD EPYC).", "Our DFT code, HSE06 single point with band energies (10 atoms, 108 k-points, bands at 4 k-points): 3.4 min on 16 vCPUs (Intel Xeon).", "Our DFT code, r²SCAN single point with band energies (10 atoms, 128 k-points, bands at 4 k-points): 22 s on 4 vCPUs (Intel Xeon).", "Our DFT code, r²SCAN DFPT Γ-point phonons, permittivity and Born charges with their ground state (10 atoms, 90 k-points, further k-points of its own for the field's response): 38 s on 16 vCPUs (AMD EPYC).", "pydefect, finite-size charge corrections, 17 runs: 2 to 4 s each on 4 vCPUs, summing to 45 s.", "Its runs, timed or not, include those on the perfect crystal, and any on an element, but not those behind its hull of competing phases."]}}